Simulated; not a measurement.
{"formula": "Ti4MnPd15", "space_group": "P4/mmm", "property": "electric field gradients and quadrupole couplings", "method": {"name": "r²SCAN", "program": "our DFT code", "known_error": "In our tests on 74 crystals, none a known magnet or with a U, 83 quadrupole couplings lay typically 10% from the measured ones, but small ones can be far off, and in four salts with nearly degenerate d orbitals Fe's Mössbauer splittings were mostly 1.6 to 3 times too large."}, "notes": ["The gradients are for atoms at rest. Vzz is the tensor's principal value of largest size. A coupling is the size of eQVzz/h, for the isotope's tabulated quadrupole moment Q (Stone, IAEA, INDC(NDS)-0833, 2021). A site's number counts its element's sites in the structure's order.", "The gradients are those of the magnetic state, whose order, uneven filling of the orbitals or slight distortion can give a site a gradient or an asymmetry that the structure's symmetry forbids. Where it makes a site's atoms differ, the largest is given. An NQR line leaves out the hyperfine field of that order, which would split it.", "The remaining notes are on the crystal's structure and ground state.", "r²SCAN can give a metal moments that are too large, or that the real one lacks, and can choose the wrong order."], "caution": "Some of these results are doubtful; see the notes after them.", "values": {"sites": {"Ti1": {"Vzz_1e21_V_per_m2": null}, "Ti2": {"Vzz_1e21_V_per_m2": -0.08, "asymmetry": 0.0, "isotope": "49Ti", "quadrupole_coupling_size_MHz": 0.48, "highest_NQR_line_MHz": 0.103}, "Mn": {"Vzz_1e21_V_per_m2": 0.76, "asymmetry": 0.0, "Vzz_axis": "along c", "isotope": "55Mn", "quadrupole_coupling_size_MHz": 6.05, "highest_NQR_line_MHz": 1.81}, "Pd1": {"Vzz_1e21_V_per_m2": -4.14, "asymmetry": 0.0, "isotope": "105Pd", "quadrupole_coupling_size_MHz": 66.1, "highest_NQR_line_MHz": 19.8}, "Pd2": {"Vzz_1e21_V_per_m2": -7.92, "asymmetry": 0.02, "isotope": "105Pd", "quadrupole_coupling_size_MHz": 126, "highest_NQR_line_MHz": 37.9}, "Pd3": {"Vzz_1e21_V_per_m2": -8.5, "asymmetry": 0.0, "isotope": "105Pd", "quadrupole_coupling_size_MHz": 136, "highest_NQR_line_MHz": 40.7}, "Pd4": {"Vzz_1e21_V_per_m2": -7.89, "asymmetry": 0.0, "isotope": "105Pd", "quadrupole_coupling_size_MHz": 126, "highest_NQR_line_MHz": 37.8}, "Pd5": {"Vzz_1e21_V_per_m2": -7.21, "asymmetry": 0.23, "isotope": "105Pd", "quadrupole_coupling_size_MHz": 115, "highest_NQR_line_MHz": 34.2}, "Pd6": {"Vzz_1e21_V_per_m2": -7.76, "asymmetry": 0.02, "isotope": "105Pd", "quadrupole_coupling_size_MHz": 124, "highest_NQR_line_MHz": 37.2}}}, "structure": {"cell": {"a": 3.895, "c": 19.51}, "sites": [["Ti", "2g", 0, 0, 0.196], ["Ti", "2g", 0, 0, 0.3992], ["Mn", "1a", 0, 0, 0], ["Pd", "1c", 0.5, 0.5, 0], ["Pd", "2e", 0, 0.5, 0.5], ["Pd", "2h", 0.5, 0.5, 0.2025], ["Pd", "2h", 0.5, 0.5, 0.4008], ["Pd", "4i", 0, 0.5, 0.1033], ["Pd", "4i", 0, 0.5, 0.3018]], "relaxed_in": "r²SCAN", "starting_structure": "a calculated one from the Alexandria database"}, "ground_state": {"method": "r²SCAN", "program": "our DFT code", "energy_above_hull_meV_per_atom": 0, "magnetic_order": "ferromagnetic", "kind_of_order_is_decided_in_this_method": false}, "notes_on_the_results": {"notes": ["In 10²¹ V/m², Vzz comes out as +0.01 (asymmetry 0.00) at Ti1. That isn't given as a value, since it changes much with the k-points.", "At Mn, a coarser mesh of k-points changes the gradient by 5%.", "By Löwdin's projections, Mn's d orbitals hold 5.40 electrons, and dxy + dx²−y² − (dxz + dyz)/2 − dz² is +0.01, with z along the axis of Vzz. These counts move charge from anions to cations, so they compare only between sites with like neighbours, and to about 0.03 electron. A positive imbalance makes Vzz more positive, but uneven p orbitals, which aren't counted, often outweigh it.", "The gradient at Pd1, Pd2, Pd3, Pd4, Pd5 and Pd6 is what is left of large parts that cancel. In our repeats of gradients over 0.3 × 10²¹ V/m² that passed our other checks, our DFT code's and VASP's sizes differed by over a quarter at 3 of 36 sites of Pd and 12 of 55 of Pt.", "At Ti2, Pd1, Pd2, Pd3, Pd4, Pd5 and Pd6, a coarser mesh of k-points may change the gradient by up to a quarter, or by 0.04 × 10²¹ V/m² where it is small.", "The remaining notes are on the crystal's structure and ground state.", "The magnetic order is undecided, since the lowest states are too close to rank with confidence."]}, "run_times": {"this_property": ["Our DFT code, r²SCAN single point with electric field gradients, 2 runs (20 atoms, spin-polarised): 36 s (324 k-points) and 2.1 min (676 k-points) on 16 vCPUs.", "Our DFT code, r²SCAN single point (20 atoms, 784 k-points, spin-polarised): 3.2 min on 16 vCPUs (Intel Xeon).", "Together these used 95 vCPU-minutes."]}}